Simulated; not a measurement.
{"material": "amorphous Si₇₅Ba₁₅Al₁₀ oxynitride with 16% N", "nominal_atomic_percent": {"Al": 3.75, "Ba": 5.62, "N": 10.0, "O": 52.5, "Si": 28.12}, "how_its_cells_were_made": "The learned potential PET-MAD-S 1.6 cooled 6 melts of about 99 atoms (starting temperature 3800 to 4300 K) at 83 to 96 K/ps, with its pressure corrected to DFT's, to 45% of their starting temperature, and then to 300 K in a few ps. VASP, in r²SCAN+rVV10 without spin, then relaxed each glass's atoms and volume at 0 K. Springs kept the hot anions from pairing. So fast a quench leaves more disorder than a real glass has, and the composition may really crystallise or unmix.", "cell": "Number 6 of 6. One cell's values scatter about the glass's.", "atoms_in_the_cell": {"Al": 4, "Ba": 5, "N": 10, "O": 52, "Si": 28}, "structure": {"method": "A learned potential's quench, last relaxed in r²SCAN+rVV10 by our DFT code.", "cubic_cell_side_angstrom": 10.919, "positions_angstrom": {"Al": [[1.19, 8.5, 9.17], [8.07, 2.23, 3.24], [1.96, 5.13, 1.82], [8.67, 5.34, 10.34]], "Ba": [[10.42, 8.99, 4.64], [6.31, 9.6, 5.6], [2.12, 2.14, 3.97], [10.4, 0.57, 7.73], [9.81, 5.24, 3.47]], "N": [[3.22, 9.96, 0.8], [3.37, 6.11, 4.64], [0.81, 8.63, 0.2], [9.73, 1.26, 10.91], [0.54, 2.43, 9.16], [2.94, 6.3, 7.34], [5.43, 5.77, 2.61], [6.96, 5.26, 0.1], [7.71, 8.92, 0.85], [3.18, 8.26, 9.47]], "O": [[5.62, 10.22, 1.96], [4.84, 3.81, 10.9], [4.64, 3.67, 4.06], [0.55, 5.79, 1.08], [7.91, 6.43, 2.19], [8.57, 9.67, 6.81], [4.87, 6.1, 9.36], [7.55, 0.71, 1.37], [8.86, 4.82, 6.18], [8.64, 5.43, 8.65], [7.78, 9.84, 3.48], [4.29, 1.59, 1.54], [2.89, 8.97, 5.29], [1.74, 8.92, 2.86], [2.89, 1.91, 7.73], [2.84, 3.68, 1.56], [9.65, 1.5, 2.78], [0.51, 2.58, 1.12], [6.52, 3.47, 5.8], [8.09, 2.52, 7.51], [9.38, 7.27, 6.99], [5.57, 5.9, 5.48], [3.02, 2.11, 10.27], [9.86, 7.95, 2.5], [6.11, 4.0, 8.63], [4.52, 1.72, 5.65], [7.73, 8.25, 8.96], [7.54, 3.86, 2.53], [3.9, 10.59, 6.98], [1.46, 0.22, 5.7], [9.43, 6.9, 0.11], [5.55, 9.51, 10.04], [2.95, 6.52, 1.82], [4.92, 7.76, 0.72], [3.54, 10.74, 3.37], [7.29, 2.19, 10.02], [1.56, 9.4, 7.63], [8.82, 2.68, 4.84], [7.82, 10.67, 9.75], [0.16, 5.22, 7.53], [0.74, 0.04, 1.77], [0.71, 6.78, 9.45], [1.43, 4.64, 3.45], [6.5, 1.63, 3.88], [4.36, 8.23, 3.26], [5.64, 1.47, 7.99], [10.29, 9.07, 8.76], [4.84, 7.7, 7.13], [2.42, 4.23, 8.7], [0.59, 6.6, 4.95], [9.67, 4.03, 10.75], [1.85, 4.36, 5.96]], "Si": [[5.69, 4.85, 9.97], [1.56, 9.57, 1.31], [6.87, 5.19, 1.8], [7.16, 9.23, 10.13], [9.0, 8.58, 7.94], [10.62, 2.76, 10.55], [4.2, 0.0, 1.84], [6.77, 2.54, 8.53], [8.71, 7.67, 1.45], [3.75, 2.82, 0.6], [8.12, 3.38, 6.09], [0.27, 7.02, 0.07], [4.24, 1.25, 7.19], [8.09, 0.99, 10.76], [5.61, 2.59, 4.8], [4.15, 6.55, 6.13], [10.57, 1.22, 1.49], [9.55, 5.7, 7.4], [4.81, 5.3, 4.12], [3.93, 7.13, 8.5], [1.76, 5.06, 7.48], [3.11, 9.16, 3.7], [2.4, 10.06, 6.45], [1.77, 5.55, 4.77], [4.16, 8.87, 10.68], [2.15, 2.66, 9.01], [4.41, 7.06, 2.07], [7.22, 10.12, 2.03]]}}, "density": {"method": "The volume that VASP's r²SCAN+rVV10 gave after the learned potential's quench.", "known_error": "It was 4% from the measured density (root mean square) in 45 oxide glasses and dense films.", "g_per_cm3": 3.26}, "thermal_conductivity": {"method": "Calculated by the harmonic theory of Allen and Feldman, in r²SCAN+rVV10 without spin, by our plane-wave PAW DFT code. That relaxed the cell's atoms again at its volume, to 0.003 eV/Å, and found its force constants by perturbation theory, at 500 eV and Γ. They were interpolated to 4×4×4 wavevectors, with the long-ranged forces of the Born charges. A mode's diffusivity sums its couplings to the others by the heat flux, and we gave that sum's delta function a Gaussian's standard deviation of 1.5 meV, which is four spacings of the lower half of the modes. The modes have Bose–Einstein statistics, and the structure is frozen at every temperature. Anharmonicity, the long free paths of sound waves, any electrons' heat and a film's interfaces are left out.", "known_error": "It usually reads low, and it failed its check on films. For about 55 bulk oxide glasses at room temperature, it gave a median 0.8 of the measured value, and 0.65 to 1.1 for eight in ten. About a quarter of those were measured as diffusivities, which we multiplied by our own heat capacities. For 19 oxide and nitride films the median was 0.8 too, but that range was 0.5 to 1.6, and it predicted the changes between one laboratory's films no better than assuming none. In–Zn and In–Ga–Zn oxides read 0.45 to 0.75, and no oxide of Hf or Zr could be checked. Other temperatures are nearly unchecked, and the cold values can be much lower still, as Si₃N₄'s was at 100 K.", "at_300_k_w_per_m_k": 0.896, "along_x_y_and_z_at_300_k_w_per_m_k": [0.944, 0.813, 0.932], "by_temperature_w_per_m_k": {"100 K": 0.398, "150 K": 0.584, "200 K": 0.721, "250 K": 0.821, "300 K": 0.896, "400 K": 0.999, "500 K": 1.06, "600 K": 1.1}}, "dielectric_response": {"method": "Perturbation theory in r²SCAN+rVV10 by our DFT code, on a shifted 2×2×2 mesh, with the ions' part from the harmonic modes at Γ. One soft mode can dominate that part in a cell.", "known_error": "These weren't themselves checked against measurements. In 356 oxide cells both constants were a median 2% above those of a method in VASP, whose static constant erred by about 25% against measured oxides. That one was 1.6 to 1.8 times too high for five of nine films with much La or Zr, and only 0.4 to 0.6 of the four highest measured constants, those of Nb₂O₅, SrTa₂O₆, LaLuO₃ and a bismuth borate.", "electronic_dielectric_constant": 2.78, "static_dielectric_constant": 7.58, "mean_born_charges_e": {"Al": 2.85, "Ba": 2.68, "N": -2.09, "O": -1.79, "Si": 3.19}}, "run_times": ["r²SCAN+rVV10 relaxation, perturbation theory with a field and Allen–Feldman sums in our DFT code (99 atoms): 387 s on 16 vCPUs (AMD EPYC)."]}